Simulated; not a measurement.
{"formula": "Ti3Fe8Si", "space_group": "R3m", "property": "band gap", "method": {"name": "HSE06, without phonons or spin–orbit coupling", "program": "dft", "known_error": "In our tests HSE06 closed several narrow gaps, of up to 0.3 eV, and an optical one of 0.75 eV. A zero can also be false where the real crystal has a lower symmetry."}, "notes": ["The remaining notes are on the crystal's structure and ground state.", "r²SCAN puts the magnetic metals Cr, Fe and Co too low in energy beside many of their compounds, so one that has been made can seem unstable, most of all where that element is among its competing phases.", "r²SCAN can give a metal moments that are too large, or that the real one lacks, and can choose the wrong order."], "structure": {"cell": {"a": 4.789, "c": 23.46}, "sites": [["Ti", "3a", 0, 0, 0], ["Ti", "3a", 0, 0, 0.1277], ["Ti", "3a", 0, 0, 0.506], ["Fe", "3a", 0, 0, 0.3145], ["Fe", "3a", 0, 0, 0.8147], ["Fe", "9b", 0.1672, 0.8328, 0.3975], ["Fe", "9b", 0.1669, 0.8331, 0.8986], ["Si", "3a", 0, 0, 0.6285]], "relaxed_in": "r²SCAN", "starting_structure": "a guess, made by putting other elements into a known structure and scaling its cell"}, "values": {"band_gap_eV": 0.0}, "ground_state": {"method": "r²SCAN", "program": "dft", "energy_above_hull_meV_per_atom": 126, "band_gap_eV": 0.0, "magnetic_order": "ferrimagnetic"}, "notes_on_the_results": {"notes": ["Neither spin has a gap at the Fermi level in HSE06."]}, "run_times": {"this_property": ["HSE06 single point with band energies (12 atoms, 108 k-points, bands at 7 k-points, spin-polarised): 2.5 min on 16 vCPUs (AMD EPYC).", "HSE06 single point (12 atoms, 108 k-points, spin-polarised): 47 s on 16 vCPUs (AMD EPYC).", "Together these used 52 vCPU-minutes."]}}